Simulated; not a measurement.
{"formula": "CsOH", "space_group": "Pnma", "property": "band gap under pressure", "method": {"name": "r²SCAN, from cells of slightly less and more volume with the shape and atoms relaxed, at 0 K", "program": "dft", "known_error": "In our tests of r²SCAN on nine mostly stiff crystals without moments, the gap's dE/d ln V was on average 1.0 eV from the measured one and its dE/dP 7 meV per GPa, though a soft crystal's error per GPa can be many times that."}, "notes": ["The remaining notes are on the crystal's structure and ground state.", "The gap in r²SCAN is typically 20 to 30% too narrow, by our tests."], "caution": "Some of these results are doubtful; see the notes after them.", "values": {"gap_slope_with_pressure_meV_per_GPa": null, "gap_slope_with_log_volume_eV": null, "least_direct_gap_slope_with_log_volume_eV": null, "hydrostatic_bulk_modulus_GPa": 21.7}, "structure": {"cell": {"a": 4.502, "b": 4.332, "c": 11.414}, "sites": [["Cs", "4c", 0.2466, 0.25, 0.1117], ["O", "4c", 0.222, 0.25, 0.844], ["H", "4c", 0.377, 0.25, 0.7849]], "relaxed_in": "r²SCAN", "starting_structure": "a calculated one from the Materials Cloud three-dimensional crystals database, as copied in the data set Massive Atomic Diversity"}, "ground_state": {"method": "r²SCAN", "program": "dft", "energy_above_hull_meV_per_atom": 0, "band_gap_eV": 4.53, "magnetic_order": "none"}, "notes_on_the_results": {"notes": ["With 2% less and more volume (steps of 0.02 in ln V), and the shape and atoms relaxed, the pressure changes by +0.46 and −0.41 GPa, which is a bulk modulus of 21.7 GPa. Each 1% of volume changes a by 0.34%, b by 0.30% and c by 0.35%.", "The r²SCAN gap changes by −29 meV when squeezed and by −72 meV when stretched. Those make no single slope. The squeezed side alone gives a dE/d ln V of 1.46 eV and the stretched side −3.61, and neither counts as a result.", "The least direct gap changes by −29 meV when squeezed and by −72 meV when stretched. Those make no single slope. The squeezed side alone gives a dE/d ln V of 1.46 eV and the stretched side −3.61, and neither counts as a result."]}, "run_times": {"this_property": ["r²SCAN relaxation in a fixed cell, 8 runs (12 atoms, 160 k-points): from 8 s to 14 s (both of those: 4 steps) on 16 vCPUs (AMD EPYC), summing to 83 s.", "r²SCAN single point with band energies, 3 runs (12 atoms, bands at 36 k-points): from 5 s to 13 s (both of those: 48 k-points) on 4 vCPUs (AMD EPYC), summing to 27 s.", "Together these used 24 vCPU-minutes."]}}